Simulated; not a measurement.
{"material": "Ga0.75Sc0.25N with Gd on 8.33% of the cation sites, stress-free", "wanted": "its permittivity, stiffness and piezoelectric constants", "series": ["Wurtzites with 4 Gd on cation sites, in a cell of 48 formula units, stress-free: the host changes", "Ga0.75Sc0.25N with 4 X on cation sites, in a cell of 48 formula units, stress-free: the element X changes", "Ga0.75Sc0.25N with n Gd on cation sites, in a cell of 48 formula units, stress-free: the number n changes"], "method": "Plane-wave PAW DFT in our DFT code, at 0 K, in a neutral periodic cell of 48 formula units, Ga32Sc12Gd4N48, with a smooth cutoff centred at 570 eV (510 in HSE06). Structures were searched with the learned potential PET-MAD, and relaxed on the forces of r²SCAN+rVV10. The cations are in one fixed quasi-random arrangement. The cell's a and c are relaxed, and it keeps its hexagonal shape. The 4f shell of Gd is held in the core. Values in r²SCAN, PBEsol, LDA and HSE06 are each relaxed again in that functional, on its own lattice. Gaps are between the last filled and the first empty level on four k-points that include Γ, after a search for lower electronic states. Optical permittivities and Born charges are by perturbation theory, on k-points that our DFT code refines. The ions' harmonic response, the stiffness and the Berry phases are by finite differences on a shifted 2×2×2 k-mesh, and in HSE06 on those four points.", "definitions": "Permittivities are relative and at fixed strain, stiffnesses are at fixed field, and piezoelectric constants are the proper ones. All are those of one domain, with no part from moving walls, hopping defects or a change of phase. Axis 3 is c, from a cation to the anion that it bonds along c, and the tensors are averaged about it. d33f = e33/C33 and e31f = e31 − e33·C13/C33 are a clamped film's, kt² = e33²/(e33² + ε₀·ε33·C33), and the sound speed is the longitudinal one at open circuit. The effective polar frequency is that at which one vibration with all the Born charges' strength would give the ions' part of the permittivity. The shifts are means along axis 3, for a field or a strain along it, and linearity is tested only there. Coordinations are Hoppe's effective ones.", "known_errors": ["Mean errors of r²SCAN+rVV10 against measurements at room temperature, with marks that were set beforehand: undoped wurtzites' stiffness, 5% on 15 values (mark 10%); undoped wurtzites' piezoelectric constants, 17% on 6 values (mark 20%); undoped wurtzites' static permittivity, 8% on 5 values (mark 15%); d33 in wurtzite alloys other than AlScN, 57% on 4 values (mark 30%), which misses; their gain in d33, 37% on 6 changes with doping (mark 50%); wurtzites' optical permittivity, 12% on 11 values (mark 10%) and 37% on 5 changes with doping (mark 50%), which misses.", "For GaN alone, the sizes were off by these amounts: static permittivity +0 to +1% (2 values); stiffness −2 to +5% (5 values); optical permittivity +1% (1 value).", "Most alloys' measured values are films' or resonators', and laboratories differ by up to about half, so that error may not all be the method's. Strained films, GaN's piezoelectric constants and hosts other than AlN, GaN and ZnO weren't checked against measurements.", "Against denser k-meshes, in three alloys, the semilocal permittivities, stiffnesses and e33 moved by 0.2% at most, and the shears' e by under 2%.", "In 8 polar cells VASP, along our DFT code's patterns of shifts, differed on average by 12.6% in the ions' part of ε33, 1.2% in e33 and 0.3% in C33.", "In 12 nitride alloys, the standard deviation between two or three quasi-random arrangements was 0 to 8% in e33, 1 to 12% in d33f and 0 to 5% in ε33."], "phases": {"wurtzite": {"static_permittivity_33": {"r²SCAN+rVV10": 14.01, "r²SCAN": 14.05, "PBEsol": 14.84, "LDA": 14.5, "HSE06": 13.54}, "static_permittivity_11": {"r²SCAN+rVV10": 11.03, "r²SCAN": 11.1, "PBEsol": 11.63, "LDA": 11.33, "HSE06": 10.63}, "optical_permittivity_33": {"r²SCAN+rVV10": 6.02, "r²SCAN": 6.0, "PBEsol": 6.58, "LDA": 6.47, "HSE06": 5.59}, "optical_permittivity_11": {"r²SCAN+rVV10": 5.9, "r²SCAN": 5.88, "PBEsol": 6.41, "LDA": 6.33, "HSE06": 5.48}, "e33_C_per_m2": {"r²SCAN+rVV10": 1.87, "r²SCAN": 1.77, "PBEsol": 1.88, "LDA": 2.0, "HSE06": 1.8}, "e31_C_per_m2": {"r²SCAN+rVV10": -0.56, "r²SCAN": -0.52, "PBEsol": -0.54, "LDA": -0.58, "HSE06": -0.52}, "e15_C_per_m2": {"r²SCAN+rVV10": -0.3, "r²SCAN": -0.27, "PBEsol": -0.28, "LDA": -0.31, "HSE06": -0.27}, "d33_pm_per_V": {"r²SCAN+rVV10": 13.9, "r²SCAN": 12.9, "PBEsol": 15.1, "LDA": 15.5, "HSE06": 12.9}, "d31_pm_per_V": {"r²SCAN+rVV10": -5.4, "r²SCAN": -5.0, "PBEsol": -5.8, "LDA": -6.0, "HSE06": -5.0}, "d15_pm_per_V": {"r²SCAN+rVV10": -4.1, "r²SCAN": -3.7, "PBEsol": -4.2, "LDA": -4.4, "HSE06": -3.5}, "d33f_pm_per_V": {"r²SCAN+rVV10": 8.22, "r²SCAN": 7.78, "PBEsol": 8.8, "LDA": 8.9, "HSE06": 7.82}, "e31f_C_per_m2": {"r²SCAN+rVV10": -1.54, "r²SCAN": -1.42, "PBEsol": -1.55, "LDA": -1.68, "HSE06": -1.44}, "thickness_coupling_kt2_percent": {"r²SCAN+rVV10": 11.0, "r²SCAN": 10.0, "PBEsol": 11.2, "LDA": 12.2, "HSE06": 10.5}, "C33_GPa": {"r²SCAN+rVV10": 228, "r²SCAN": 228, "PBEsol": 214, "LDA": 225, "HSE06": 230}, "C11_GPa": {"r²SCAN+rVV10": 267, "r²SCAN": 265, "PBEsol": 255, "LDA": 270, "HSE06": 272}, "C12_GPa": {"r²SCAN+rVV10": 142, "r²SCAN": 137, "PBEsol": 135, "LDA": 146, "HSE06": 137}, "C13_GPa": {"r²SCAN+rVV10": 119, "r²SCAN": 116, "PBEsol": 115, "LDA": 124, "HSE06": 117}, "C44_GPa": {"r²SCAN+rVV10": 73, "r²SCAN": 73, "PBEsol": 68, "LDA": 71, "HSE06": 77}, "sound_speed_along_c_km_per_s": {"r²SCAN+rVV10": 6.74, "r²SCAN": 6.73, "PBEsol": 6.53, "LDA": 6.65, "HSE06": 6.77}, "gap_eV": {"r²SCAN+rVV10": 2.66, "r²SCAN": 2.66, "PBEsol": 2.21, "LDA": 2.37, "HSE06": 3.45}, "lattice_constants_A": {"r²SCAN+rVV10": [3.329, 5.213], "r²SCAN": [3.335, 5.231], "PBEsol": [3.329, 5.213], "LDA": [3.3, 5.161], "HSE06": [3.335, 5.226]}, "what_explains_them_in_r²SCAN+rVV10": {"c_over_a": 1.566, "mean_u": 0.3882, "least_and_most_buckling_of_a_column_A": [0.38, 0.67], "volume_per_cation_site_A3": 25.02, "density_g_per_cm3": 5.63, "by_element": {"Ga": {"coordination": 4.0, "bond_A": 1.963, "bader_charge_e": 1.63, "born_charge_11_33_e": [2.72, 2.8], "shift_against_N_pm_per_MV_per_cm": 0.29, "shift_against_N_pm_per_percent_of_strain": 0.82}, "Gd": {"coordination": 4.0, "bond_A": 2.239, "bader_charge_e": 1.88, "born_charge_11_33_e": [3.18, 3.48], "shift_against_N_pm_per_MV_per_cm": 0.52, "shift_against_N_pm_per_percent_of_strain": 2.43}, "Sc": {"coordination": 4.0, "bond_A": 2.086, "bader_charge_e": 1.89, "born_charge_11_33_e": [3.05, 3.35], "shift_against_N_pm_per_MV_per_cm": 0.49, "shift_against_N_pm_per_percent_of_strain": 2.46}, "N": {"coordination": 3.8, "bond_A": 1.998, "bader_charge_e": -1.72, "born_charge_11_33_e": [-2.84, -2.99]}}, "largest_shear_stress_that_the_held_shape_leaves_GPa": 0.5, "effective_polar_frequency_11_33_per_cm": [521, 440], "ions'_part_of_the_permittivity_33": {"linear": 7.99, "between fields of ±1 MV/cm": 7.99}, "with_the_ions_clamped": {"e33_C_per_m2": -0.85, "C33_GPa": 354}, "ions'_part_of_e33_C_per_m2": {"linear": 2.72, "between strains of ±0.5%": 2.72}}}}, "changes": {"from": "GaN with Sc on 25% of the cation sites, stress-free", "the wurtzite phase's static permittivity along c": {"r²SCAN+rVV10": 1.51, "r²SCAN": 1.48, "PBEsol": 1.63, "LDA": 1.68, "HSE06": 1.41, "methods_agree_on_the_sign": "yes"}, "the wurtzite phase's e33, in C/m²": {"r²SCAN+rVV10": 0.35, "r²SCAN": 0.34, "PBEsol": 0.4, "LDA": 0.42, "HSE06": 0.35, "methods_agree_on_the_sign": "yes"}, "the wurtzite phase's d33 with its plane clamped, in pm/V": {"r²SCAN+rVV10": 2.58, "r²SCAN": 2.48, "PBEsol": 3.02, "LDA": 3.03, "HSE06": 2.49, "methods_agree_on_the_sign": "yes"}, "the wurtzite phase's thickness coupling kt², in %": {"r²SCAN+rVV10": 3.8, "r²SCAN": 3.6, "PBEsol": 4.4, "LDA": 4.7, "HSE06": 3.8, "methods_agree_on_the_sign": "yes"}, "the wurtzite phase's C33, in GPa": {"r²SCAN+rVV10": -41, "r²SCAN": -42, "PBEsol": -42, "LDA": -44, "HSE06": -43, "methods_agree_on_the_sign": "yes"}}, "r²SCAN+rVV10_structure_of_the_wurtzite_phase": {"cell_A": [[9.988, 0.0, 0.0], [0.0, 11.533, 0.0], [0.0, 0.0, 10.426]], "fractional_positions": {"Ga": "0.0015 0.0025 0.0007; 0.1632 0.2475 0.0087; 0.9999 0.1605 0.2511; 0.1636 0.4049 0.2541; 0.9953 0.9976 0.5010; 0.1574 0.2454 0.4992; 0.9982 0.1520 0.7518; 0.9998 0.4912 0.0112; 0.1619 0.9221 0.2543; 0.9996 0.5038 0.5032; 0.1613 0.7536 0.5126; 0.9921 0.6726 0.7545; 0.1633 0.9193 0.7475; 0.3348 0.1728 0.2608; 0.5043 0.4103 0.2618; 0.5086 0.2460 0.5026; 0.3310 0.4966 0.0174; 0.4991 0.7598 0.9982; 0.5068 0.9235 0.2540; 0.5061 0.7558 0.5028; 0.4992 0.9173 0.7473; 0.8396 0.2420 0.0046; 0.6658 0.1630 0.2535; 0.6715 0.9975 0.5042; 0.8345 0.2356 0.5003; 0.6720 0.1561 0.7493; 0.8327 0.7612 0.9982; 0.8306 0.9259 0.2522; 0.6687 0.5061 0.5078; 0.8350 0.7537 0.5075; 0.6700 0.6845 0.7493; 0.8378 0.9176 0.7499", "Gd": "0.1715 0.4137 0.7552; 0.0016 0.6733 0.2435; 0.8357 0.4062 0.7334; 0.6639 0.5083 0.9893", "Sc": "0.1647 0.7524 0.9795; 0.3248 0.0011 0.0113; 0.4961 0.2493 0.9973; 0.3328 0.9958 0.4803; 0.3313 0.1557 0.7390; 0.4982 0.4162 0.7331; 0.3363 0.6782 0.2412; 0.3323 0.5022 0.4765; 0.3429 0.6702 0.7430; 0.6699 0.9975 0.9925; 0.8299 0.4054 0.2597; 0.6630 0.6759 0.2535", "N": "0.9997 0.0005 0.1904; 0.1662 0.2421 0.1976; 0.9985 0.1597 0.4374; 0.1520 0.4091 0.4445; 0.9997 0.9937 0.6878; 0.1527 0.2307 0.6831; 0.0026 0.1649 0.9424; 0.1677 0.4159 0.9717; 0.0031 0.4833 0.1979; 0.1790 0.7722 0.1751; 0.9994 0.6694 0.4587; 0.1499 0.9109 0.4411; 0.0048 0.5203 0.6873; 0.1584 0.7544 0.7061; 0.9843 0.6575 0.9498; 0.1581 0.9259 0.9336; 0.3337 0.0061 0.2198; 0.5014 0.2489 0.2015; 0.3339 0.1787 0.4496; 0.5150 0.4111 0.4523; 0.3321 0.9844 0.6822; 0.5129 0.2384 0.6901; 0.3213 0.1681 0.9412; 0.4754 0.4152 0.9328; 0.3339 0.4909 0.2140; 0.5015 0.7678 0.1851; 0.3322 0.6853 0.4460; 0.5165 0.9142 0.4400; 0.3403 0.5078 0.6706; 0.5116 0.7605 0.6874; 0.3444 0.6587 0.9506; 0.4902 0.9181 0.9351; 0.6659 0.0046 0.1936; 0.8332 0.2341 0.1933; 0.6681 0.1608 0.4416; 0.8323 0.4122 0.4674; 0.6678 0.9938 0.6949; 0.8362 0.2161 0.6826; 0.6758 0.1703 0.9368; 0.8493 0.4024 0.9525; 0.6596 0.4996 0.2063; 0.8204 0.7705 0.1838; 0.6708 0.6688 0.4529; 0.8330 0.9167 0.4419; 0.6595 0.5217 0.7015; 0.8354 0.7574 0.6939; 0.6667 0.6975 0.9361; 0.8480 0.9189 0.9362"}}, "run_times": ["one phase's search with PET-MAD, and its r²SCAN+rVV10 relaxations in our DFT code, 2 runs (96 atoms): 135 to 174 s each on 8 vCPUs (AMD EPYC).", "r²SCAN+rVV10 relaxations and responses to fields and strains, for 1 phase, in our DFT code (96 atoms): 148 s on one H200.", "the phases relaxed again in r²SCAN, in our DFT code, with steps from PET-MAD (96 atoms): 75 s on 8 vCPUs (AMD EPYC).", "r²SCAN relaxations and responses to fields and strains, for 1 phase, in our DFT code (96 atoms): 87 s on one H200.", "the phases relaxed again in PBEsol, in our DFT code, with steps from PET-MAD (96 atoms): 50 s on 8 vCPUs (AMD EPYC).", "PBEsol relaxations and responses to fields and strains, for 1 phase, in our DFT code (96 atoms): 84 s on one H200.", "the phases relaxed again in LDA, in our DFT code, with steps from PET-MAD (96 atoms): 54 s on 8 vCPUs (AMD EPYC).", "LDA relaxations and responses to fields and strains, for 1 phase, in our DFT code (96 atoms): 67 s on one H200.", "HSE06 relaxations and responses to fields and strains, for 1 phase, in our DFT code (96 atoms): 215 s on one H200."]}